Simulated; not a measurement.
{"formula": "Fe2ScOsO8", "space_group": "Cmmm", "property": "refractive index and optical absorption", "method": {"name": "r²SCAN+U by independent particles, moved to HSE06's gap, without excitons, local fields, phonons or spin–orbit coupling", "program": "dft", "known_error": "We have no test on magnets, and in our tests on 54 other crystals with direct gaps over 1.2 eV, it missed the refractive index measured below the gap by 3% on average."}, "notes": ["Spin–orbit coupling, which is left out, may change the gap and this spectrum.", "The onsets share the error of HSE06's gap. In our tests on 44 magnetic insulators of 3d metals, HSE06 missed the measured gap, mostly an edge of absorption, by 0.7 eV on average, and was usually too wide.", "The remaining notes are on the crystal's structure and ground state.", "The magnetic orders were compared without spin–orbit coupling, which is strong on Os, and can change which is lowest.", "r²SCAN+U can choose the wrong magnetic order, or give one to a crystal that really has none."], "caution": "Some of these results are doubtful; see the notes after them.", "structure": {"cell": {"a": 6.52, "b": 6.558, "c": 6.152}, "sites": [["Fe", "4k", 0, 0, 0.2391], ["Sc", "2b", 0.5, 0, 0], ["Os", "2c", 0.5, 0, 0.5], ["O", "4g", 0.1908, 0, 0], ["O", "4h", 0.2154, 0, 0.5], ["O", "8n", 0, 0.3029, 0.2745]], "relaxed_in": "r²SCAN+U (U = 2.5 eV on Fe)", "starting_structure": "a calculated one, made by putting other elements into a structure from the Materials Project or the Crystallography Open Database and relaxing it with the learned potential PET-OMat"}, "values": {"refractive_index_at_long_wavelengths": 3.04, "electronic_permittivity": 9.25, "refractive_index_at_589_nm": 3.3, "refractive_index_at_589_nm_by_polarisation": {"along a": 3.41, "along b": 3.63, "along c": 3.41}, "birefringence_at_long_wavelengths": 0.491, "birefringence_at_589_nm": 0.215, "abbe_number": null, "onset_of_direct_absorption_at_1_per_μm_eV": 1.44, "onset_above_band_gap_eV": 0.03, "onset_of_direct_absorption_at_10_per_μm_eV": 1.85, "direct_absorption_at_589_nm_per_μm": 46, "efficiency_of_an_ideal_solar_cell_0.5_μm_thick_by_direct_absorption_percent": 31.7}, "ground_state": {"method": "r²SCAN+U", "program": "dft", "energy_above_hull_meV_per_atom": 63, "magnetic_order": "antiferromagnetic"}, "notes_on_the_results": {"notes": ["Every transition is moved up by 0.72 eV, which makes the least direct gap 1.42 eV, as in HSE06. That is also its band gap, to within 0.02 eV.", "The transition across r²SCAN+U's least direct gap is weak: its Kane energy 2|p|²/m is 0.50 eV, as a mean over polarisations (0.00 along a, 0.00 along b and 1.5 along c). The first transition at that point whose mean Kane energy is 1 eV or more lies 1.85 eV higher.", "Some polarisation reaches 1 per μm at 1.42 eV, and at 1.60 eV all of them do, a spread of 0.18 eV. By axis, it is first reached at 1.60 eV along a, 1.59 eV along b and 1.42 eV along c.", "Up to 8 eV, the mean ε₂, smoothed by 0.1 eV, has peaks of 14 at 2.1 eV, 9.1 at 3.4 eV and 3.5 at 5.6 eV.", "Light of 589 nm lies above the direct gap, so the index there is the real part of a complex one, which we haven't tested and which can change fast with the wavelength. The mean index doesn't rise from 656 nm to 486, where it is 4.36 and 2.71, so it has no Abbe number.", "Sunlight (AM1.5G) offers 32.6 mA/cm² above the band gap of 1.41 eV, of which a film 500 nm thick on a mirror, with no reflection at its front, absorbs 31.0. With only the radiative loss of a perfect absorber with that gap, a film's efficiency would be 31.7%. That is as uncertain as the absorption near the edge.", "The shift exceeds the gap that it corrects, so the strength of the absorption near the edge is uncertain. Where that absorption is strong, the index is uncertain too, even at long wavelengths. In a magnet one shift for all transitions is crude, and those within an ion's own shell, which colour many such crystals, are missing. If p, d or f levels of Os form a band edge, spin–orbit coupling mixes them, which can brighten a weak or forbidden transition, though not one that parity forbids, and can shrink the spread between polarisations.", "HSE06 can hold up moments and open a false gap in a compound of a 4d or 5d metal that is really a metal, as many ruthenates and molybdates are.", "The remaining notes are on the crystal's structure and ground state.", "The crystal has moments on Os, which has no U, and in our tests on such compounds the gap in r²SCAN+U was typically a third of HSE06's."]}, "run_times": {"this_property": ["HSE06 single point with band energies (24 atoms, 32 k-points, bands at 5 k-points, spin-polarised): 49 s on 16 vCPUs (AMD EPYC).", "r²SCAN+U single point with independent-particle optics (24 atoms, 392 k-points, 196-point k-mesh for the optics, 209 bands, k·p interpolation between the k-points, spin-polarised): 2.7 min on 16 vCPUs (Intel Xeon).", "r²SCAN+U single point with independent-particle optics (24 atoms, 392 k-points, 1 k-point for the optics, 70 empty bands, spin-polarised): 51 s on 16 vCPUs (Intel Xeon).", "Together these used 70 vCPU-minutes."]}}